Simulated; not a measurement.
{"step": "WI* → W* + I*", "face": "tetragonal WSi₂(112)", "about": "Part of a network of reactions for the thermal atomic layer deposition of WSi2 on itself. The slab was cut from the crystal at rev-vdW-DF2's lattice (a = 3.226, c = 7.858 Å), and is 8.4 Å thick, with its lowest 57% of atoms held and Si outermost. In rev-vdW-DF2 it had the lowest surface energy of 19 endings of 9 low-index faces that aren't polar, each in its smallest cell, at chemical potentials midway between those of the film's equilibria with its two neighbouring solids. In rev-vdW-DF2's tests of this slab with Cl, CO and an adatom, a finer k-mesh than the energies' moved an energy of adsorption by up to 0.005 eV (0.3%), a wider cell (where the site was the same) by 0.04 eV (2.4%), and more held layers by 0.09 eV (5.5%), where the percentages are of those energies' mean size. Its outer atoms shift off their symmetric places, in patterns that lie within 0.02 eV a cell of one another. The film is taken to be this form of the crystal, though it may grow in another, or be amorphous.", "method": "Plane-wave PAW DFT in our DFT code. rev-vdW-DF2 made the structures and vibrations, from starts that learned potentials proposed, and r²SCAN+rVV10, optB88-vdW and RPBE are single points on those structures. optB88-vdW is close kin to rev-vdW-DF2, so their agreement shows little, and RPBE has no dispersion, so it binds large fragments too weakly. A star marks what is adsorbed. Each fragment is alone in its cell on a clean face, where a film that grows is crowded and rough. Energies are electronic, with no zero-point energy unless they say so. The slab is W24Si60, with its lowest 48 atoms held, in a cell of 1.24 nm² by 25 Å, with a dipole correction. Its k-mesh is 2×2 shifted for structures and 3×3 for energies, which are extrapolated from a Gaussian smearing of 0.2 eV. Each energy had a search for lower electronic states. rev-vdW-DF2's also tested for a magnet, and the other methods have spin only where it found one. Wavenumbers are with the slab held still, so by the reduced mass the stretch of a bond to one of its atoms is too low, by up to about half where that atom is much the lighter. Reactants and products are each at their lowest found, and apart, from runs that aren't among those timed here. Atoms count as bonded within 1.22 times the sum of their covalent radii plus 0.1 Å, and hollows of different stacking aren't told apart.", "search": "The learned potential PET-MAD began 54 scans and 120 guesses with the bonds half made, and refined the lowest, which it also tried at 72 other places. Another learned potential climbed from 32 copies of the lowest tops. DFT tried 3 of the lowest paths, and a lower one may exist. Moves between sites and conformers are taken to be faster than the step. One calculator jumped between all these structures, which is the likely cause of any warning on its trajectory's energy. This is a second and harder search, whose top is given in place of the first one's.", "known_errors": ["Against 15 barriers of small molecules on Ru, Rh, Ir and NiAl, derived from measurements (three are those of functionals that match molecular beams, one of them RPBE), the mean absolute error was 0.41 eV (46% of the mean size) in rev-vdW-DF2, 0.50 (55%) in r²SCAN+rVV10, 0.35 (39%) in optB88-vdW and 0.16 (18%) in RPBE. On average rev-vdW-DF2 put the 7 from the gas 0.56 eV (77%) too low, the 5 splittings on the surface 0.29 eV (31%) too low and the 3 recombinations 0.28 eV (22%) too high. In rev-vdW-DF2, 29 differences between them of over 0.2 eV (0.87 on average) were 58% off, and 86% had the right sign. So rev-vdW-DF2 missed our pass mark (0.2 eV and 25%, with differences under 50% off and 85% right in sign). RPBE met it. Trends between faces are barely tested. No measured case had a halogen, a precursor or a large ligand, or was on Mo or a silicide.", "In all 26 whole reactions that were checked against tabulated enthalpies (of metal halides, carbonyls and RuO₄), all four methods put the way from the gaseous precursor to the film too far uphill, by a mean 1.6 to 1.9 eV a molecule (47% to 57% of the mean size). Their spread doesn't show this error, and how it's shared among the steps is unknown.", "A random 162 steps were searched again on PET-MAD alone, about three times as hard and from another seed. In rev-vdW-DF2 its top was over 0.1 eV lower (about 14% of a typical barrier) in 24, and that much higher in 11. Only 10 of the lower ones were converged saddles that lead to the products, and those were at most 0.5 eV lower.", "As a test of the program alone, VASP made r²SCAN+rVV10 single points on the same structures for 1099 steps of smaller fragments without spin. Its barriers differed from our DFT code's by a mean 0.004 eV (0.6% of their mean size), and by at most 0.03."], "outcome": "The top is a saddle that was converged on DFT's forces, with a negative curvature along its mode. DFT relaxations from its two sides gave the structures before and after it. Those could stop at 0.05 eV/Å, so either may be a shelf and no true minimum.", "top_above_the_reactants_eV": {"rev-vdW-DF2": 1.03, "r²SCAN+rVV10": 1.13, "optB88-vdW": 1.03, "RPBE": 1.1, "range": "0.10 eV, 9% of their mean size (0.10 eV without RPBE)"}, "reaction_energy_eV": {"rev-vdW-DF2": 1.0, "r²SCAN+rVV10": 1.07, "optB88-vdW": 0.99, "RPBE": 1.04, "range": "0.08 eV, 8% of their mean size (0.08 eV without RPBE)", "signs": "agree"}, "rates": {"about": "By transition-state theory, at kT/h over the highest in free energy of the top and the two sides, with no tunnelling, diffusion or count of equivalent paths. Where two fragments meet, a constant is per site, and is to be multiplied by both coverages. The adsorbate's atoms vibrate harmonically on a rigid slab, with imaginary modes and those under 50 cm⁻¹ raised to that, which understates the entropy of what is loosely bound.", "°C": [200, 300, 400], "forward": {"rev-vdW-DF2_zero_point_change_to_the_top_eV": -0.01, "rev-vdW-DF2_prefactor_over_the_top_at_300_°C_per_s": "1.9e+12", "log10_rate_constant_per_s": {"rev-vdW-DF2": [1.4, 3.3, 4.6], "r²SCAN+rVV10": [0.3, 2.4, 3.9], "optB88-vdW": [1.4, 3.3, 4.6], "RPBE": [0.6, 2.7, 4.1], "range": [1.1, 0.9, 0.7], "range_without_RPBE": [1.1, 0.9, 0.7]}}, "backward": {"rev-vdW-DF2_zero_point_change_to_the_top_eV": 0.0, "rev-vdW-DF2_prefactor_over_the_top_at_300_°C_per_s": "1.6e+12", "log10_rate_constant_per_s": {"rev-vdW-DF2": [11.9, 12.0, 12.0], "r²SCAN+rVV10": [11.7, 11.8, 11.8], "optB88-vdW": [11.9, 11.9, 12.0], "RPBE": [11.6, 11.7, 11.8], "range": [0.3, 0.3, 0.2], "range_without_RPBE": [0.2, 0.2, 0.2]}}}, "in_rev-vdW-DF2": {"apart": {"WI*": "W to 5 Si and 2 W", "W*": "W to 5 Si and 2 W", "I*": "I to 1 Si"}, "along_the_path": {"before": {"eV_against_the_top_on_the_structures_mesh": -1.03, "parting_W1–I2_Å": 2.62, "bonded": "W to 5 Si and 2 W"}, "top": {"eV_against_the_top_on_the_structures_mesh": 0.0, "parting_W1–I2_Å": 4.03, "bonded": "W to 5 Si and 2 W; I to 1 Si"}, "after": {"eV_against_the_top_on_the_structures_mesh": -0.01, "parting_W1–I2_Å": 4.48, "bonded": "W to 5 Si and 2 W; I to 1 Si"}}, "at_the_top": {"bonds_to_the_slab_Å": {"W1–Si(s)": [2.46, 2.46, 2.49, 2.49, 2.53], "W1–W(s)": [3.15, 3.2], "I2–Si(s)": [2.58]}, "bader_charge_e": -0.45, "bader_charges_e": {"W1": -0.01, "I2": -0.44}, "work_function_eV": {"clean": 4.63, "with_it": 4.74}, "d_band_centre_of_the_bonded_atoms_when_clean_eV": -0.31, "largest_move_of_a_slab_atom_Å": 0.33, "wavenumbers_cm-1": "13i 31 114 119 138 154", "structure_Å": "W1 0.00 0.00 0.63; I2 0.88 3.40 2.59; Si(s) 0.03 -0.02 -1.83; W(s) -0.75 2.43 -1.23; W(s) 2.50 -0.80 -1.20; Si(s) 1.62 1.58 -0.43; Si(s) -1.57 -1.62 -0.51; Si(s) -2.26 0.79 0.08; Si(s) 0.82 -2.29 0.10; Si(s) 1.00 3.99 0.08"}}, "run_times": ["a search for a fragment's poses with the learned potential PET-MAD (86 atoms): 349 s on 16 vCPUs (AMD EPYC).", "a search for a step's saddles with the learned potential PET-MAD (86 atoms): 2,794 s on 16 vCPUs (AMD EPYC 9755).", "rev-vdW-DF2 search for a saddle and its ends in our DFT code, with the learned potential PET-MAD choosing the steps (86 atoms): 4,983 s on 16 vCPUs (AMD EPYC 9755).", "rev-vdW-DF2 relaxation of a slab in our DFT code (84 atoms): 26 s on 16 vCPUs (AMD EPYC).", "rev-vdW-DF2 single point on a slab in our DFT code, with a search for lower electronic states, 3 runs (84 to 86 atoms): 16 to 498 s each on 16 vCPUs (AMD EPYC, AMD EPYC 9755).", "r²SCAN+rVV10 single point on a slab in our DFT code, with a search for lower electronic states, 2 runs (84 to 86 atoms): 82 to 230 s each on 16 vCPUs (AMD EPYC, AMD EPYC 9755).", "optB88-vdW single point on a slab in our DFT code, with a search for lower electronic states, 2 runs (84 to 86 atoms): 29 to 86 s each on 16 vCPUs (AMD EPYC, AMD EPYC 9755).", "RPBE single point on a slab in our DFT code, with a search for lower electronic states, 2 runs (84 to 86 atoms): 19 to 77 s each on 16 vCPUs (AMD EPYC, AMD EPYC 9755).", "searches for saddles and their ends with a learned potential, and not DFT (86 atoms): 10 s on one shared H100.", "rev-vdW-DF2 force constants of an adsorbate by finite differences in our DFT code (86 atoms): 301 s on 16 vCPUs (AMD EPYC 9755)."]}